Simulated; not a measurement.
{"formula": "Na4SiO4", "space_group": "P-1", "property": "band gap under pressure", "method": {"name": "r²SCAN, from cells of slightly less and more volume with the shape and atoms relaxed, at 0 K", "program": "dft", "known_error": "In our tests of r²SCAN on nine mostly stiff crystals without moments, the gap's dE/d ln V was on average 1.0 eV from the measured one and its dE/dP 7 meV per GPa, though a soft crystal's error per GPa can be many times that."}, "notes": ["The remaining notes are on the crystal's structure and ground state.", "The gap in r²SCAN is typically 20 to 30% too narrow, by our tests."], "values": {"gap_slope_with_pressure_meV_per_GPa": 69.5, "gap_slope_with_log_volume_eV": -4.48, "least_direct_gap_slope_with_log_volume_eV": -4.56, "hydrostatic_bulk_modulus_GPa": 64.4}, "structure": {"cell": {"a": 5.554, "b": 5.561, "c": 8.387, "alpha": 71.81, "beta": 80.85, "gamma": 67.52}, "sites": [["Na", "2i", 0.2315, 0.4825, 0.0622], ["Na", "2i", 0.2362, 0.597, 0.67], ["Na", "2i", 0.2566, 0.2357, 0.4814], ["Na", "2i", 0.2665, 0.0457, 0.8901], ["Si", "2i", 0.2242, 0.843, 0.252], ["O", "2i", 0.0419, 0.15, 0.1479], ["O", "2i", 0.0414, 0.6534, 0.3061], ["O", "2i", 0.3537, 0.8466, 0.4129], ["O", "2i", 0.4638, 0.7089, 0.1255]], "relaxed_in": "r²SCAN", "starting_structure": "a calculated one from the Materials Project"}, "ground_state": {"method": "r²SCAN", "program": "dft", "energy_above_hull_meV_per_atom": 0, "band_gap_eV": 3.98, "magnetic_order": "none"}, "notes_on_the_results": {"notes": ["With 2% less and more volume (steps of 0.02 in ln V), and the shape and atoms relaxed, the pressure changes by +1.35 and −1.23 GPa, which is a bulk modulus of 64.4 GPa. Each 1% of volume changes a by 0.34%, b by 0.28% and c by 0.36%, and the angles too.", "The r²SCAN gap changes by +89 meV when squeezed and by −90 meV when stretched, so dE/d ln V is −4.48 eV and dE/dP is 69.5 meV per GPa.", "The least direct gap changes by +91 meV when squeezed and by −91 meV when stretched, so its dE/d ln V is −4.56 eV and its dE/dP is 70.8 meV per GPa."]}, "run_times": {"this_property": ["r²SCAN relaxation in a fixed cell, 11 runs (18 atoms, 196 k-points): from 18 s (2 steps) to 28 s (4 steps) on 16 vCPUs (AMD EPYC), summing to 4.4 min.", "r²SCAN single point with band energies, 3 runs (18 atoms, 48 k-points, bands at 95 k-points): 9 to 11 s each on 16 vCPUs (AMD EPYC), summing to 29 s.", "Together these used 78 vCPU-minutes."]}}